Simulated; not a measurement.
{"formula": "TiCu2", "space_group": "P6/mmm", "property": "relaxed structure and formation energy", "method": {"name": "r²SCAN", "program": "dft", "known_error": "On alloys and other crystals with few anions or none in our tests, it missed measured formation enthalpies by 0.05 eV per atom and volumes by 1.5% on average. Its competing phases and elements may have used any of our builds. Put on one zero, their energies agreed within 0.13 meV per atom in nine of ten, but about one magnetic run in fifty ended in another state."}, "notes": ["A learned potential took the relaxation's first steps, and DFT finished it. No distortion of lower symmetry was looked for, except any that an order of spins or orbitals brings, so the crystal may be unstable against one.", "The hull is built from a list of measured and predicted phases of these elements, in the same method. Most of those were relaxed by a learned potential and then loosely by DFT, which in a few left the potential's cell as it was.", "In our tests the cohesive energies of 22 transition metals missed by 0.4 eV per atom on average, and a compound carries its elements' errors in proportion.", "The states at the Fermi level are averaged over about 0.1 eV.", "The formation energy is relative to ω-Ti (lower in r²SCAN than its usual form) and fcc Cu."], "values": {"formation_energy_eV_per_atom": -0.106, "energy_above_hull_meV_per_atom": 23, "cohesive_energy_eV_per_atom": 4.26, "band_gap_eV": 0.0, "states_at_fermi_level_per_eV_per_atom": 0.62, "unenhanced_sommerfeld_coefficient_mJ_per_K2_per_mol_of_atoms": 1.46, "density_g_per_cm3": 7.46, "volume_Å3_per_atom": 12.98, "magnetic_order": "none", "dimensions_of_bonding": 3, "is_polar": false, "nearest_neighbours_Å": {"Cu–Cu": 2.44, "Ti–Ti": 2.53}, "neighbours": {"Ti": "2 Ti at 2.53 Å and 12 Cu at 2.74 Å", "Cu": "5 Cu (3 at 2.44 and 2 at 2.53 Å) and 6 Ti at 2.74 Å"}, "lowest_mixture_of_other_formulas": [{"formula": "Ti2Cu3", "space_group": "P4/nmm", "share_of_atoms": 0.667, "formation_energy_eV_per_atom": -0.135, "structure_is_from": "the Materials Project"}, {"formula": "TiCu4", "space_group": "Pnma", "share_of_atoms": 0.333, "formation_energy_eV_per_atom": -0.091, "structure_is_from": "the Materials Project"}], "energy_above_that_mixture_meV_per_atom": 15}, "structure": {"cell": {"a": 4.219, "c": 2.526}, "sites": [["Ti", "1a", 0, 0, 0], ["Cu", "2d", "1/3", "2/3", 0.5]], "relaxed_in": "r²SCAN", "before_relaxation": {"source": "a calculated one from the Alexandria database", "space_group": "P6/mmm", "cell": {"a": 4.258, "c": 2.557}, "sites": [["Ti", "1a", 0, 0, 0], ["Cu", "2d", "1/3", "2/3", 0.5]]}}, "notes_on_the_results": {"notes": ["The crystal lies 23 meV per atom above another structure of this formula, one from the Materials Project in space group Cmcm. That structure has a formation energy of −0.129 eV per atom and 13.1 Å³ per atom, and is listed with 6 atoms in its primitive cell. On its own mesh of k-points, that structure's gap is zero in r²SCAN. The Materials Project or the COD lists a sample in that space group.", "No lower state came from starting with parallel or opposed spins."]}, "run_times": {"relaxation_and_ground_state": ["The learned potential PET-MAD, first guess at the structure, which DFT may not use (3 atoms): 14 s on 4 vCPUs (Intel Xeon).", "r²SCAN single point, 9 runs: from 6 s (3 atoms, 1,134 k-points, light settings) to 37 s (6 atoms, 700 k-points, spin-polarised, light settings) on 4 vCPUs (Intel Xeon), summing to 2.5 min.", "r²SCAN relaxation (3 atoms, 1,215 k-points, 6 steps): 17 s on 4 vCPUs (Intel Xeon).", "r²SCAN relaxation (3 atoms, 6,656 k-points, 6 steps): 7 s on 16 vCPUs (AMD EPYC).", "r²SCAN single point with band energies (3 atoms, 1,600 k-points, bands at 428 k-points): 14 s on 4 vCPUs (Intel Xeon).", "Together these used 15 vCPU-minutes."]}}